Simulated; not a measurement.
{"formula": "Mg4TeSe2S", "space_group": "P-4m2", "property": "Seebeck coefficient against doping and temperature", "of": {"carriers": "holes"}, "method": {"name": "Boltzmann equation at a constant relaxation time, on HSE06's bands with spin–orbit coupling, as our own script fitted them to its levels and r²SCAN's", "program": "The DFT code and BoltzTraP2 26.3.1", "known_error": "In our only tests with gaps over 1 eV in r²SCAN, on three oxides and TiCoSb, whose gaps reach 2.2 eV, it fell short of all 14 measured coefficients, typically by a third. Our checks add no k-points between the lines that a note describes, so a value can occasionally be off by several times what they show, above all where many bands cross near an edge, as in a supercell."}, "notes": ["Each mass is that of one parabolic band with as many holes and the same conductivity or Seebeck coefficient.", "While one sign of carrier conducts, the coefficient depends on how the relaxation time changes with energy, and not on its length. The second set of values has scattering in proportion to the density of states, which in doped crystals missed measurements by more, nearly always falling short, and sometimes had the wrong sign.", "The highest power factor is sought among the dopings of 10¹⁷ to 10²¹ per cm³ that give the coefficient the carriers' own sign, and leave the Fermi level within 0.5 eV of the gap.", "Doping only moves the Fermi level in the static crystal's bands, which is crude at 10²¹ per cm³. Phonon drag and polarons are left out, and whether the crystal can be so doped or so heated isn't calculated.", "The remaining notes are on the crystal's structure and ground state.", "The gap in r²SCAN+rVV10 is typically 20 to 30% too narrow, by our tests."], "caution": "Some of these results are doubtful; see the notes after them.", "structure": {"cell": {"a": 4.259, "c": 11.794}, "sites": [["Mg", "2g", 0, 0.5, 0.1467], ["Mg", "2g", 0, 0.5, 0.6077], ["Te", "1a", 0, 0, 0], ["Se", "2f", 0.5, 0.5, 0.2702], ["S", "1d", 0, 0, 0.5]], "relaxed_in": "r²SCAN+rVV10", "starting_structure": "a calculated one, made by putting other elements into a structure from the Materials Project or the Crystallography Open Database and relaxing it with the learned potential PET-OMat"}, "values": {"net_doping_per_cm3": [1e+18, 1e+19, 1e+20, 1e+21], "seebeck_coefficient_microvolt_per_K": {"300 K": [650, 452, 257, 80], "600 K": [712, 513, 315, 115], "900 K": [736, 538, 339, 135]}, "seebeck_coefficient_with_scattering_by_density_of_states_microvolt_per_K": {"300 K": [572, 377, 205, 89], "600 K": [700, 502, 309, 135], "900 K": [745, 546, 349, 155]}, "seebeck_coefficient_by_axis_microvolt_per_K": {"a": {"300 K": [650, 452, 258, 80], "600 K": [712, 513, 315, 115], "900 K": [736, 538, 339, 135]}, "c": {"300 K": [null, null, null, null], "600 K": [null, null, null, null], "900 K": [null, null, null, null]}}, "conductivity_over_relaxation_time_1e18_per_ohm_m_s": {"300 K": [0.036, 0.36, 3.5, 33], "600 K": [0.033, 0.33, 3.3, 30], "900 K": [0.03, 0.3, 3.0, 28]}, "conductivity_over_relaxation_time_by_axis_1e18_per_ohm_m_s": {"a": {"300 K": [0.053, 0.53, 5.3, 49], "600 K": [0.049, 0.49, 4.9, 45], "900 K": [0.046, 0.46, 4.5, 42]}, "c": {"300 K": [null, null, null, null], "600 K": [null, null, null, null], "900 K": [null, null, null, null]}}, "fermi_level_below_the_valence_band_top_eV": {"300 K": [-0.12, -0.06, 0.01, 0.11], "600 K": [-0.3, -0.18, -0.06, 0.1], "900 K": [-0.5, -0.32, -0.14, 0.08]}, "conductivity_mass_in_electron_masses": {"300 K": [0.79, 0.79, 0.8, 0.86], "600 K": [0.86, 0.86, 0.86, 0.93], "900 K": [0.93, 0.93, 0.93, 1.0]}, "seebeck_mass_in_electron_masses": {"300 K": [3.4, 3.4, 3.4, 2.8], "600 K": [2.7, 2.7, 2.7, 2.1], "900 K": [2.2, 2.2, 2.1, 1.7]}, "highest_power_factor_over_relaxation_time_1e10_W_per_m_K2_s": {"300 K": 30, "600 K": 49, "900 K": 57}, "doping_at_that_power_factor_per_cm3": {"300 K": 3e+20, "600 K": 5e+20, "900 K": 6e+20}, "seebeck_coefficient_at_that_power_factor_microvolt_per_K": {"300 K": 161, "600 K": 179, "900 K": 187}, "gap_of_these_bands_eV": 2.8}, "ground_state": {"method": "r²SCAN+rVV10", "program": "dft", "energy_above_hull_meV_per_atom": 48, "magnetic_order": "none"}, "notes_on_the_results": {"notes": ["The bands are r²SCAN's, corrected by a fit to HSE06's own levels at 52 k-points. Near the edges the fit misses a point that is left out of it by about 1 meV, on average.", "The bands have a gap of 2.80 eV, against a gap of 2.56 eV in r²SCAN with spin–orbit coupling.", "Within 0.3 eV of their top, the valence bands have maxima at Γ (one valley) and at X (2 valleys, 0.03 eV lower). Valleys with a barrier of under 15 meV between them count as one. Where two bands cross, the interpolation can make the crossing look like a valley.", "The sums count the calculated bands' states within 1.2 eV of the band edges, with BoltzTraP2's limit on the Fermi function's argument (fd._FD_XMAX) set to 60. For the second set, our script finds the mean squared velocity at each energy in bins of 0.005 meV, on up to eight randomly shifted k-meshes.", "BoltzTraP2 interpolated the bands from 800 k-points that symmetry leaves distinct, and misses further points near the edges by about 1 meV. The crystal's lattice planes lie up to 11.8 Å apart, so each k-point near a band edge was put on a line of 16 across the zone, at right angles to those planes. As a check, the sums were repeated with lines of half as many, and with a Fourier series that is smoother from one line to the next, each time with other random shifts. That changes the given tables of Seebeck coefficients and conductivities by 5% or less, with a coefficient's size taken as at least 86 μV/K and at most 500. Any that it changes by over 5%, or doesn't give, is null, as is an axis's coefficient wherever its conductivity is. So is any mass or power factor that rests on one, or itself changes by over 10%, or whose best doping isn't settled. The values along an axis are null wherever it conducts under 2% as well as the best, since the fit's errors of a few meV can exceed the bands' own dispersion along it.", "The values without an axis are for grains of all orientations side by side. It can conduct under 5% as well along c as it does at best, so the coefficient there is of little use."]}, "run_times": {"this_property": ["r²SCAN single point, 2 runs (8 atoms): 8 s (50 k-points) and 14 s (196 k-points) on 4 vCPUs (AMD EPYC).", "r²SCAN single point with band energies, 2 runs (8 atoms, 50 k-points): 8 s (bands at 11 k-points) and 14 s (bands at 41 k-points) on 4 vCPUs (AMD EPYC).", "r²SCAN+SOC single point with band energies, 4 runs (8 atoms, 50 k-points): from 13 s (bands at 30 k-points) to 27 s (bands at 116 k-points) on 16 vCPUs (AMD EPYC), summing to 92 s.", "r²SCAN+SOC single point with band energies, 3 runs (8 atoms, 50 k-points): from 24 s (bands at 6 k-points) to 24 s (bands at 4 k-points) on 4 vCPUs (AMD EPYC), summing to 72 s.", "Gaussian-process model of a hybrid's correction to the bands, 3 runs: 1 to 2 s each on 4 vCPUs (Intel Xeon), summing to 5 s.", "HSE06+SOC single point with band energies, 2 runs (8 atoms, 16 k-points, light settings): 2.1 min (bands at 26 k-points) and 2.2 min (bands at 20 k-points) on 16 vCPUs (AMD EPYC).", "r²SCAN+SOC single point with band energies, 4 runs (8 atoms, 50 k-points): from 61 s (bands at 120 k-points) to 70 s (bands at 121 k-points) on 16 vCPUs (Intel Xeon), summing to 4.3 min.", "BoltzTraP2, band interpolation and Boltzmann transport, 3 runs (8 atoms, 12 bands): from 22 s (428 irreducible k-points) to 30 s (800 irreducible k-points) on 4 vCPUs (AMD EPYC), summing to 75 s.", "BoltzTraP2, band interpolation and search for valleys (8 atoms, 12 bands, 325 irreducible k-points): 9 s on 4 vCPUs (AMD EPYC).", "Together these used 3.0 vCPU-hours."]}}